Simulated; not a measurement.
{"material": "amorphous Nb₀.₈Hf₀.₂O₂.₄ on Ge", "family": "amorphous insulators on silicon, germanium and other cubic channels", "design": {"channel": "Ge", "host": "Nb", "guest": "Hf", "share": 0.2, "nitrogen": 0}, "what": "one periodic stack of amorphous Nb₀.₈Hf₀.₂O₂.₄ and Ge(001), with two interfaces", "formula": "Hf7Nb28Ge88O100", "method": "A stack is periodic, with two abrupt interfaces on Ge(001), and has no native oxide, interlayer, hydrogen or fixed charge. The insulator has just enough extra anions to take the electrons of the faces' cut bonds. The insulator was melted and quenched between the faces by the learned potential PET-MAD, with every mass set to 25 u, under restraints that keep the channel whole, its back bonds free of anions, the anions apart and the film unpolarised. Then r²SCAN relaxed it for up to about eight steps at one k-point, with the channel's inner planes held, and lined up the two sides by the potentials at their atoms. The insulator's edges are medians over 6 cells of the glass alone, which PET-MAD quenched and r²SCAN relaxed. They are from PBE0 with 1/ε∞ of exact exchange, in one snapshot of PET-MAD's zero-point and 300 K vibrations. The channel's edges are HSE06's at r²SCAN's lattice, with the valence edge raised as spin–orbit coupling raises r²SCAN's. The code is our DFT code, but for the channel's lattice and spin–orbit shift and the glass's ε∞, which are VASP's.", "check_against_measurements": {"summary": "This method failed its check, against internal photoemission from one group on 12 channels and photoemission from seven groups on silicon. Between channels, a change in the insulator's conduction edge over the channel's valence edge was 0.68 eV off (root mean square), where 0.5 was allowed and predicting no change gives 0.70. A change of insulator was 0.69 eV off for electrons, against 0.64, and 0.87 for holes, against 0.92. Without silica, both were about twice as far off as predicting no change. Against internal photoemission, the conduction edges of insulators other than silica lay 0.5 eV too low on silicon, on average, and 0.5 eV too high on germanium. Barriers for holes were 0.7 eV too high on average, and Al₂O₃'s and HfO₂'s on silicon 0.9 to 2.3 eV too high. Nine of the alloy channels weren't compared, SiGe among them. The channel's gap, which the barrier for electrons subtracts, is unchecked, as are the density, the permittivity and the bonds.", "properties": {}}, "caveats": ["The potential feels no long-range field, and it sets where the ions near the interface end up, and so the interface's dipole. Melting eight pairs again in r²SCAN moved their mean barriers by up to 0.7 eV, and the standard errors leave that out.", "A stack has a gap if r²SCAN gives it over 0.3 eV at its one k-point. The others are averaged in, and the mean is unsound if they are the majority.", "By our own rule, a cell is partly crystallised if its cations' strongest Bragg peak is over half a perfect crystal's. Glassy ones have 0.15 to 0.4 of it, and some lie between.", "The hybrid's gaps of these glasses can miss those of real films by about 2 eV either way. Silica's is 9.9 eV against a measured 8.9 (Afanas'ev and Stesmans, 2000)."], "this_stack": {"electron_barrier_ev": 1.061, "hole_barrier_ev": 3.459, "r2scan_gap_at_one_k_point_ev": 0.888}, "mean_of_all_stacks": {"electron_barrier_ev": 1.115, "hole_barrier_ev": 3.405, "percent_with_a_gap": 90.0}, "partly_crystallised": false, "strongest_bragg_peak_of_the_cations": 0.275, "mean_atom_of_the_channel_faces": {"bonds_to_insulator_anions": 2.062, "bonds_to_insulator_cations": 0.062, "bonds_along_the_face": 0.0, "share_with_under_four_bonds": 0.0}, "largest_force_left_ev_angstrom": 0.118, "quench_ps": 13.8, "structure_from_learned_potential": {"lattice_angstrom": [[11.361, 0.0, 0.0], [0.0, 11.361, 0.0], [0.0, 0.0, 37.661]], "sites_fractional": [["Ge", 0.0054, 0.9695, 0.3796], ["Ge", 0.2908, 0.2921, 0.3814], ["Ge", 0.0178, 0.5312, 0.3725], ["Ge", 0.2299, 0.7293, 0.3775], ["Ge", 0.5041, 0.03, 0.3792], ["Ge", 0.7221, 0.2259, 0.3759], ["Ge", 0.5079, 0.4824, 0.3684], ["Ge", 0.7804, 0.7731, 0.3863], ["Ge", 0.1324, 0.3778, 0.3423], ["Ge", 0.3712, 0.1357, 0.3398], ["Ge", 0.127, 0.8657, 0.3369], ["Ge", 0.3802, 0.6293, 0.3406], ["Ge", 0.6298, 0.3604, 0.3322], ["Ge", 0.8847, 0.119, 0.3452], ["Ge", 0.6264, 0.8774, 0.347], ["Ge", 0.871, 0.6393, 0.3387], ["Ge", 0.0022, 0.2498, 0.305], ["Ge", 0.2499, 0.0019, 0.3029], ["Ge", 0.9987, 0.7509, 0.2997], ["Ge", 0.2533, 0.5028, 0.3027], ["Ge", 0.4949, 0.2444, 0.2988], ["Ge", 0.7522, 0.9999, 0.3053], ["Ge", 0.5056, 0.756, 0.3043], ["Ge", 0.7535, 0.5026, 0.3015], ["Ge", 0.125, 0.125, 0.264], ["Ge", 0.375, 0.375, 0.264], ["Ge", 0.125, 0.625, 0.264], ["Ge", 0.375, 0.875, 0.264], ["Ge", 0.625, 0.125, 0.264], ["Ge", 0.875, 0.375, 0.264], ["Ge", 0.625, 0.625, 0.264], ["Ge", 0.875, 0.875, 0.264], ["Ge", 0.0, 0.0, 0.2262], ["Ge", 0.25, 0.25, 0.2262], ["Ge", 0.0, 0.5, 0.2262], ["Ge", 0.25, 0.75, 0.2262], ["Ge", 0.5, 0.0, 0.2262], ["Ge", 0.75, 0.25, 0.2262], ["Ge", 0.5, 0.5, 0.2262], ["Ge", 0.75, 0.75, 0.2262], ["Ge", 0.125, 0.375, 0.1885], ["Ge", 0.375, 0.125, 0.1885], ["Ge", 0.125, 0.875, 0.1885], ["Ge", 0.375, 0.625, 0.1885], ["Ge", 0.625, 0.375, 0.1885], ["Ge", 0.875, 0.125, 0.1885], ["Ge", 0.625, 0.875, 0.1885], ["Ge", 0.875, 0.625, 0.1885], ["Ge", 0.0, 0.25, 0.1508], ["Ge", 0.25, 0.0, 0.1508], ["Ge", 0.0, 0.75, 0.1508], ["Ge", 0.25, 0.5, 0.1508], ["Ge", 0.5, 0.25, 0.1508], ["Ge", 0.75, 0.0, 0.1508], ["Ge", 0.5, 0.75, 0.1508], ["Ge", 0.75, 0.5, 0.1508], ["Ge", 0.125, 0.125, 0.1131], ["Ge", 0.375, 0.375, 0.1131], ["Ge", 0.125, 0.625, 0.1131], ["Ge", 0.375, 0.875, 0.1131], ["Ge", 0.625, 0.125, 0.1131], ["Ge", 0.875, 0.375, 0.1131], ["Ge", 0.625, 0.625, 0.1131], ["Ge", 0.875, 0.875, 0.1131], ["Ge", 0.9981, 0.0027, 0.0738], ["Ge", 0.2523, 0.2465, 0.0764], ["Ge", 0.0052, 0.4966, 0.0721], ["Ge", 0.2461, 0.7524, 0.0733], ["Ge", 0.5042, 0.9967, 0.0736], ["Ge", 0.7471, 0.2552, 0.0771], ["Ge", 0.4926, 0.512, 0.0766], ["Ge", 0.75, 0.7513, 0.0727], ["Ge", 0.138, 0.3635, 0.0358], ["Ge", 0.3771, 0.1295, 0.0385], ["Ge", 0.1247, 0.8811, 0.0339], ["Ge", 0.3813, 0.6373, 0.0353], ["Ge", 0.6245, 0.3904, 0.0437], ["Ge", 0.8632, 0.1303, 0.0388], ["Ge", 0.6357, 0.8863, 0.0321], ["Ge", 0.8797, 0.6274, 0.0343], ["Ge", 0.0074, 0.2343, 0.0001], ["Ge", 0.2756, 0.9909, 0.9983], ["Ge", 0.9723, 0.7815, 0.996], ["Ge", 0.2612, 0.5005, 0.9991], ["Ge", 0.5051, 0.2673, 0.0069], ["Ge", 0.7117, 0.0628, 0.9905], ["Ge", 0.4903, 0.7765, 0.9945], ["Ge", 0.7315, 0.5103, 0.0004], ["O", 0.4109, 0.9812, 0.5416], ["O", 0.5751, 0.5684, 0.5146], ["O", 0.2466, 0.0078, 0.8155], ["O", 0.5271, 0.4871, 0.9121], ["Nb", 0.9153, 0.576, 0.8784], ["Hf", 0.6343, 0.7119, 0.7797], ["Nb", 0.038, 0.3656, 0.8177], ["O", 0.0558, 0.6383, 0.7733], ["O", 0.3426, 0.1522, 0.6899], ["O", 0.4093, 0.0113, 0.416], ["Nb", 0.1297, 0.0008, 0.6062], ["O", 0.1197, 0.3396, 0.4861], ["Nb", 0.2518, 0.2777, 0.4763], ["Nb", 0.4417, 0.8283, 0.5192], ["Nb", 0.3496, 0.0712, 0.7336], ["O", 0.9614, 0.0717, 0.6122], ["O", 0.6078, 0.4065, 0.8456], ["Nb", 0.7659, 0.4773, 0.4222], ["O", 0.7454, 0.4081, 0.9629], ["O", 0.6623, 0.0972, 0.8047], ["Nb", 0.8343, 0.943, 0.7311], ["O", 0.0407, 0.5529, 0.8426], ["O", 0.7587, 0.7399, 0.5186], ["Nb", 0.6406, 0.1701, 0.766], ["Nb", 0.2745, 0.0491, 0.5223], ["O", 0.3732, 0.9372, 0.6944], ["O", 0.9713, 0.19, 0.9088], ["O", 0.9603, 0.8178, 0.7209], ["O", 0.2859, 0.5162, 0.9509], ["O", 0.0456, 0.219, 0.7969], ["O", 0.2169, 0.0958, 0.4745], ["O", 0.0339, 0.9739, 0.8402], ["O", 0.4739, 0.1538, 0.7551], ["Nb", 0.7039, 0.7585, 0.5663], ["O", 0.238, 0.9476, 0.8869], ["O", 0.0925, 0.3252, 0.862], ["O", 0.4091, 0.3902, 0.3922], ["O", 0.6729, 0.3347, 0.7754], ["O", 0.461, 0.1981, 0.9168], ["O", 0.7442, 0.5778, 0.7737], ["O", 0.1253, 0.623, 0.3922], ["Hf", 0.0748, 0.3498, 0.9138], ["O", 0.6165, 0.0113, 0.8691], ["O", 0.0715, 0.5278, 0.9134], ["Nb", 0.1625, 0.644, 0.9445], ["Hf", 0.6129, 0.6386, 0.9261], ["O", 0.6433, 0.6166, 0.9793], ["Nb", 0.8142, 0.2996, 0.9331], ["O", 0.461, 0.9294, 0.9077], ["O", 0.3301, 0.5645, 0.8364], ["O", 0.2686, 0.7983, 0.4171], ["O", 0.2192, 0.7297, 0.7107], ["O", 0.3647, 0.4083, 0.4818], ["Hf", 0.085, 0.0485, 0.7916], ["O", 0.1124, 0.0016, 0.4118], ["O", 0.8744, 0.3928, 0.8116], ["O", 0.6405, 0.9979, 0.9512], ["O", 0.9747, 0.3301, 0.9623], ["O", 0.7232, 0.6287, 0.5876], ["O", 0.4279, 0.8448, 0.8351], ["Nb", 0.093, 0.7563, 0.7431], ["Hf", 0.6697, 0.6759, 0.4772], ["O", 0.2482, 0.0061, 0.9517], ["O", 0.7543, 0.3144, 0.4143], ["O", 0.305, 0.9049, 0.489], ["O", 0.5379, 0.7878, 0.5589], ["O", 0.5637, 0.5793, 0.8119], ["O", 0.9608, 0.745, 0.8796], ["O", 0.4088, 0.912, 0.9846], ["O", 0.0338, 0.9147, 0.9184], ["O", 0.6568, 0.8091, 0.8251], ["O", 0.1539, 0.0139, 0.5559], ["O", 0.2056, 0.1033, 0.7511], ["Nb", 0.9547, 0.0532, 0.9349], ["O", 0.8348, 0.9563, 0.6771], ["O", 0.437, 0.355, 0.9742], ["Nb", 0.345, 0.0383, 0.6505], ["O", 0.2032, 0.1241, 0.6284], ["O", 0.7295, 0.0838, 0.7318], ["O", 0.3542, 0.6836, 0.5132], ["O", 0.8847, 0.4024, 0.8992], ["O", 0.1349, 0.8836, 0.771], ["Hf", 0.2616, 0.9591, 0.4377], ["O", 0.5058, 0.6157, 0.4516], ["Nb", 0.1907, 0.6017, 0.8121], ["O", 0.0037, 0.7175, 0.9528], ["Nb", 0.8846, 0.9416, 0.6302], ["O", 0.1734, 0.7689, 0.8347], ["O", 0.2569, 0.9136, 0.623], ["O", 0.2511, 0.2576, 0.4247], ["O", 0.6798, 0.8003, 0.904], ["O", 0.6359, 0.5244, 0.3941], ["O", 0.9373, 0.0126, 0.7625], ["Nb", 0.4371, 0.5563, 0.4909], ["O", 0.1635, 0.4446, 0.7944], ["O", 0.8937, 0.8756, 0.3982], ["O", 0.6143, 0.1867, 0.9843], ["O", 0.4723, 0.0607, 0.6277], ["O", 0.5223, 0.6734, 0.8769], ["O", 0.4806, 0.7365, 0.9486], ["Nb", 0.3037, 0.8633, 0.8035], ["O", 0.8043, 0.6297, 0.9188], ["Nb", 0.3192, 0.8734, 0.929], ["Nb", 0.3859, 0.7703, 0.7129], ["O", 0.2758, 0.7011, 0.7797], ["O", 0.7498, 0.7026, 0.4278], ["O", 0.1303, 0.5906, 0.9939], ["O", 0.504, 0.7197, 0.7459], ["O", 0.6956, 0.2157, 0.9086], ["O", 0.8278, 0.9833, 0.9107], ["O", 0.7352, 0.8383, 0.7521], ["O", 0.2197, 0.7409, 0.905], ["O", 0.0271, 0.8667, 0.6263], ["O", 0.6159, 0.1289, 0.3945], ["Nb", 0.5731, 0.8459, 0.8648], ["O", 0.9242, 0.4974, 0.4094], ["O", 0.3818, 0.3884, 0.8743], ["O", 0.2358, 0.3022, 0.9278], ["O", 0.3121, 0.2062, 0.5232], ["O", 0.4389, 0.7113, 0.6746], ["O", 0.7943, 0.565, 0.8481], ["Nb", 0.4852, 0.5164, 0.8572], ["O", 0.5555, 0.823, 0.4857], ["O", 0.2506, 0.7682, 0.9675], ["O", 0.7438, 0.5105, 0.4684], ["O", 0.0507, 0.1025, 0.9773], ["O", 0.7793, 0.88, 0.596], ["O", 0.826, 0.1447, 0.9618], ["Hf", 0.8598, 0.809, 0.9212], ["Nb", 0.7148, 0.4589, 0.8076], ["Nb", 0.1058, 0.8711, 0.871], ["O", 0.8733, 0.8827, 0.9731], ["Nb", 0.3929, 0.35, 0.9229], ["Nb", 0.5863, 0.0834, 0.9124], ["O", 0.3749, 0.9166, 0.7597]]}, "structure_after_r2scan": {"lattice_angstrom": [[11.361, 0.0, 0.0], [0.0, 11.361, 0.0], [0.0, 0.0, 37.661]], "sites_fractional": [["Ge", 0.9982, 0.9669, 0.3777], ["Ge", 0.2864, 0.2893, 0.3793], ["Ge", 0.0172, 0.5305, 0.372], ["Ge", 0.227, 0.7272, 0.3768], ["Ge", 0.5034, 0.0293, 0.378], ["Ge", 0.7197, 0.2229, 0.3754], ["Ge", 0.5027, 0.4768, 0.3678], ["Ge", 0.778, 0.7705, 0.3846], ["Ge", 0.1298, 0.3778, 0.3417], ["Ge", 0.3709, 0.1338, 0.3393], ["Ge", 0.1245, 0.8641, 0.3365], ["Ge", 0.3797, 0.6284, 0.3411], ["Ge", 0.6277, 0.3582, 0.3321], ["Ge", 0.8818, 0.1188, 0.3447], ["Ge", 0.6242, 0.8758, 0.3469], ["Ge", 0.8712, 0.6371, 0.3385], ["Ge", 0.0009, 0.2489, 0.3042], ["Ge", 0.2488, 0.0003, 0.3021], ["Ge", 0.9975, 0.7493, 0.299], ["Ge", 0.2527, 0.5026, 0.3024], ["Ge", 0.4936, 0.2431, 0.2981], ["Ge", 0.7506, 0.9987, 0.305], ["Ge", 0.5043, 0.7544, 0.3038], ["Ge", 0.7523, 0.501, 0.3012], ["Ge", 0.125, 0.125, 0.264], ["Ge", 0.375, 0.375, 0.264], ["Ge", 0.125, 0.625, 0.264], ["Ge", 0.375, 0.875, 0.264], ["Ge", 0.625, 0.125, 0.264], ["Ge", 0.875, 0.375, 0.264], ["Ge", 0.625, 0.625, 0.264], ["Ge", 0.875, 0.875, 0.264], ["Ge", 0.0, 0.0, 0.2262], ["Ge", 0.25, 0.25, 0.2262], ["Ge", 0.0, 0.5, 0.2262], ["Ge", 0.25, 0.75, 0.2262], ["Ge", 0.5, 0.0, 0.2262], ["Ge", 0.75, 0.25, 0.2262], ["Ge", 0.5, 0.5, 0.2262], ["Ge", 0.75, 0.75, 0.2262], ["Ge", 0.125, 0.375, 0.1885], ["Ge", 0.375, 0.125, 0.1885], ["Ge", 0.125, 0.875, 0.1885], ["Ge", 0.375, 0.625, 0.1885], ["Ge", 0.625, 0.375, 0.1885], ["Ge", 0.875, 0.125, 0.1885], ["Ge", 0.625, 0.875, 0.1885], ["Ge", 0.875, 0.625, 0.1885], ["Ge", 0.0, 0.25, 0.1508], ["Ge", 0.25, 0.0, 0.1508], ["Ge", 0.0, 0.75, 0.1508], ["Ge", 0.25, 0.5, 0.1508], ["Ge", 0.5, 0.25, 0.1508], ["Ge", 0.75, 0.0, 0.1508], ["Ge", 0.5, 0.75, 0.1508], ["Ge", 0.75, 0.5, 0.1508], ["Ge", 0.125, 0.125, 0.1131], ["Ge", 0.375, 0.375, 0.1131], ["Ge", 0.125, 0.625, 0.1131], ["Ge", 0.375, 0.875, 0.1131], ["Ge", 0.625, 0.125, 0.1131], ["Ge", 0.875, 0.375, 0.1131], ["Ge", 0.625, 0.625, 0.1131], ["Ge", 0.875, 0.875, 0.1131], ["Ge", 0.9997, 0.0003, 0.0741], ["Ge", 0.2537, 0.2443, 0.0769], ["Ge", 0.0032, 0.4956, 0.0734], ["Ge", 0.247, 0.7519, 0.0742], ["Ge", 0.5033, 0.9945, 0.0736], ["Ge", 0.7485, 0.2528, 0.0775], ["Ge", 0.4958, 0.5086, 0.0769], ["Ge", 0.7502, 0.7476, 0.0731], ["Ge", 0.131, 0.3576, 0.0379], ["Ge", 0.3742, 0.1248, 0.0377], ["Ge", 0.1243, 0.8758, 0.0339], ["Ge", 0.3805, 0.6329, 0.037], ["Ge", 0.6231, 0.3829, 0.0433], ["Ge", 0.8628, 0.1249, 0.0393], ["Ge", 0.6332, 0.8773, 0.0325], ["Ge", 0.8768, 0.62, 0.0345], ["Ge", 0.008, 0.2233, 0.0021], ["Ge", 0.2742, 0.9825, 0.9986], ["Ge", 0.9767, 0.7691, 0.9975], ["Ge", 0.2415, 0.5079, 0.0064], ["Ge", 0.5084, 0.2558, 0.0069], ["Ge", 0.7168, 0.0453, 0.9941], ["Ge", 0.4881, 0.7661, 0.996], ["Ge", 0.7341, 0.4961, 0.0003], ["O", 0.4044, 0.9824, 0.5382], ["O", 0.5574, 0.5619, 0.5111], ["O", 0.2509, 0.9794, 0.8163], ["O", 0.5251, 0.469, 0.912], ["Nb", 0.9168, 0.555, 0.8803], ["Hf", 0.6438, 0.6804, 0.7789], ["Nb", 0.0457, 0.3385, 0.8205], ["O", 0.0641, 0.6079, 0.7744], ["O", 0.3272, 0.1289, 0.689], ["O", 0.4043, 0.0117, 0.4141], ["Nb", 0.1217, 0.9785, 0.6042], ["O", 0.1002, 0.3329, 0.4825], ["Nb", 0.2347, 0.2755, 0.4734], ["Nb", 0.433, 0.8282, 0.5153], ["Nb", 0.3506, 0.0478, 0.7319], ["O", 0.9537, 0.0418, 0.6123], ["O", 0.6214, 0.3845, 0.8475], ["Nb", 0.7635, 0.4741, 0.4209], ["O", 0.7513, 0.3886, 0.964], ["O", 0.655, 0.0547, 0.8018], ["Nb", 0.8453, 0.9093, 0.7303], ["O", 0.049, 0.5311, 0.8444], ["O", 0.7439, 0.7246, 0.5167], ["Nb", 0.6467, 0.1372, 0.7644], ["Nb", 0.265, 0.0476, 0.5199], ["O", 0.3735, 0.9176, 0.6932], ["O", 0.9735, 0.1756, 0.9126], ["O", 0.9764, 0.7876, 0.7222], ["O", 0.2691, 0.51, 0.9587], ["O", 0.0519, 0.1907, 0.8005], ["O", 0.2042, 0.0938, 0.4729], ["O", 0.0367, 0.9484, 0.8404], ["O", 0.483, 0.1268, 0.7501], ["Nb", 0.6857, 0.7385, 0.5636], ["O", 0.2434, 0.9272, 0.8876], ["O", 0.0961, 0.3032, 0.8654], ["O", 0.4031, 0.3868, 0.392], ["O", 0.6825, 0.2984, 0.7783], ["O", 0.4677, 0.1633, 0.9166], ["O", 0.7496, 0.5442, 0.7729], ["O", 0.1251, 0.6201, 0.3925], ["Hf", 0.0812, 0.3361, 0.917], ["O", 0.6284, 0.984, 0.8686], ["O", 0.0728, 0.5132, 0.9153], ["Nb", 0.1593, 0.6339, 0.9464], ["Hf", 0.6115, 0.6234, 0.9265], ["O", 0.6462, 0.6011, 0.9788], ["Nb", 0.8172, 0.2776, 0.9338], ["O", 0.4688, 0.9141, 0.9092], ["O", 0.335, 0.5419, 0.8378], ["O", 0.264, 0.799, 0.4162], ["O", 0.2345, 0.6997, 0.711], ["O", 0.3444, 0.4084, 0.4794], ["Hf", 0.0891, 0.0215, 0.7921], ["O", 0.105, 0.0017, 0.41], ["O", 0.8826, 0.366, 0.8139], ["O", 0.6486, 0.9783, 0.9538], ["O", 0.9804, 0.3186, 0.9644], ["O", 0.6925, 0.6049, 0.5836], ["O", 0.4362, 0.8238, 0.8343], ["Nb", 0.1087, 0.7241, 0.744], ["Hf", 0.657, 0.6686, 0.4737], ["O", 0.251, 0.9943, 0.9516], ["O", 0.7551, 0.3112, 0.4135], ["O", 0.298, 0.9067, 0.4864], ["O", 0.5239, 0.7827, 0.5557], ["O", 0.5686, 0.5516, 0.8116], ["O", 0.9656, 0.727, 0.881], ["O", 0.4081, 0.9013, 0.9856], ["O", 0.0384, 0.9012, 0.9186], ["O", 0.6681, 0.7778, 0.8246], ["O", 0.1494, 0.0012, 0.5549], ["O", 0.2109, 0.0779, 0.7529], ["Nb", 0.9594, 0.035, 0.938], ["O", 0.8412, 0.9157, 0.6768], ["O", 0.4526, 0.3358, 0.9702], ["Nb", 0.336, 0.0176, 0.6489], ["O", 0.1903, 0.1008, 0.6281], ["O", 0.7405, 0.0506, 0.7317], ["O", 0.3433, 0.6858, 0.5091], ["O", 0.8903, 0.3856, 0.9004], ["O", 0.1407, 0.8551, 0.7718], ["Hf", 0.2549, 0.9608, 0.4349], ["O", 0.4919, 0.6164, 0.4481], ["Nb", 0.192, 0.5758, 0.8142], ["O", 0.9993, 0.7052, 0.9537], ["Nb", 0.8809, 0.9071, 0.6286], ["O", 0.1804, 0.7449, 0.8363], ["O", 0.2508, 0.8928, 0.6216], ["O", 0.2415, 0.2523, 0.4223], ["O", 0.6813, 0.7825, 0.9048], ["O", 0.6294, 0.5174, 0.3946], ["O", 0.9461, 0.9831, 0.7617], ["Nb", 0.4205, 0.5548, 0.4868], ["O", 0.1719, 0.4158, 0.7975], ["O", 0.8894, 0.8727, 0.3976], ["O", 0.6181, 0.1665, 0.9882], ["O", 0.4599, 0.0503, 0.6257], ["O", 0.5284, 0.6526, 0.8763], ["O", 0.4793, 0.7223, 0.9499], ["Nb", 0.3094, 0.8376, 0.8027], ["O", 0.806, 0.6124, 0.9185], ["Nb", 0.3229, 0.8585, 0.9304], ["Nb", 0.3972, 0.7506, 0.7121], ["O", 0.2774, 0.6759, 0.7806], ["O", 0.7434, 0.6986, 0.4259], ["O", 0.1166, 0.6011, 0.9985], ["O", 0.5121, 0.6961, 0.7458], ["O", 0.6974, 0.1948, 0.9107], ["O", 0.8309, 0.9686, 0.9118], ["O", 0.7477, 0.8045, 0.7519], ["O", 0.2241, 0.7229, 0.9067], ["O", 0.0237, 0.8358, 0.6222], ["O", 0.6146, 0.1265, 0.3945], ["Nb", 0.5815, 0.8221, 0.8626], ["O", 0.9221, 0.4966, 0.4086], ["O", 0.4004, 0.3557, 0.8715], ["O", 0.248, 0.2951, 0.9275], ["O", 0.2967, 0.2054, 0.5211], ["O", 0.4566, 0.6995, 0.6737], ["O", 0.8028, 0.5435, 0.8477], ["Nb", 0.4918, 0.4929, 0.8567], ["O", 0.5484, 0.8216, 0.4825], ["O", 0.2468, 0.7623, 0.9686], ["O", 0.7355, 0.5059, 0.467], ["O", 0.0558, 0.0914, 0.9797], ["O", 0.7726, 0.8464, 0.5956], ["O", 0.8301, 0.1284, 0.9638], ["Hf", 0.8627, 0.7952, 0.9216], ["Nb", 0.7234, 0.4286, 0.8084], ["Nb", 0.1111, 0.8489, 0.8715], ["O", 0.882, 0.8761, 0.9735], ["Nb", 0.4095, 0.317, 0.9207], ["Nb", 0.596, 0.0499, 0.9131], ["O", 0.3775, 0.892, 0.7586]]}, "definitions": "The barrier for holes is the channel's valence edge less the insulator's, and that for electrons is the insulator's conduction edge less the channel's. By our own rule, the glass's valence edge passes over one filled level for every 20 anions, which in oxides usually puts it 0.2 to 0.7 eV under the highest, and with nitrogen can put it further. Its conduction edge passes over up to as many empty levels that are spread over fewer than ten atoms.", "run_times": ["r²SCAN and HSE06 on the channel's crystal in our DFT code (8 atoms): 44 s on 16 vCPUs (Intel Xeon).", "melt, quench and vibrations of the glass with PET-MAD, 6 runs (102 atoms): 2,470 to 2,648 s each on 4 vCPUs (AMD EPYC).", "r²SCAN relaxation of the glass in our DFT code, 6 runs (102 atoms): 309 to 752 s each on 16 vCPUs (AMD EPYC, Intel Xeon).", "levels of the glass in our DFT code, once with HSE06 and twice with dielectric-dependent PBE0, 6 runs (102 atoms): 361 to 757 s each on 16 vCPUs (AMD EPYC, Intel Xeon).", "melt and quench of the insulator on the channel with PET-MAD, 10 runs (223 atoms): 582 to 1,349 s each on 16 vCPUs (AMD EPYC, Intel Xeon).", "r²SCAN relaxation of the stack in our DFT code, 10 runs (223 atoms): 328 to 590 s each on 16 vCPUs (AMD EPYC, Intel Xeon)."]}